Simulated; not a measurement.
{"formula": "Cs2EuI4", "space_group": "I4/mmm", "property": "magnetic ordering temperature, exchange couplings and magnons", "method": {"name": "r²SCAN+U (U = 5.4 eV on Eu) linear response, with a classical Monte Carlo", "program": "The DFT code and UppASD 6.0.2", "known_error": "It gave 0.5 to 2.9 times the measured one, and came within a quarter for none."}, "notes": ["These values belong to the calculated collinear order, which may well not be the real one, and another order would have others.", "The spins are turned slightly, with all the electrons free to relax, and the energy is mapped on E = −Σ J e·e over pairs of unit vectors, so a positive J favours parallel spins.", "The model leaves out anisotropy, which can hold a collinear order against a small gain.", "The Curie–Weiss temperature is much rougher than an ordering temperature, and can have the wrong sign where couplings compete.", "A coupling's neighbours are the number of such pairs that an atom of its first site has, on average.", "With the same couplings, quantum spins S would have mean-field and Curie–Weiss temperatures (S + 1)/S times as large as these classical ones.", "The model leaves out the spins' dipolar energy, which matters where they order at a few kelvin.", "With a U the couplings and magnons may still be too strong. Classical spins order too low, which can hide that in the temperature.", "The values leave out spin–orbit coupling.", "The remaining notes are on the crystal's structure and ground state.", "r²SCAN can make the volume of a compound of divalent Eu 5% too small.", "r²SCAN puts europium's filled 4f states too high, so the real gap may be much wider than r²SCAN's.", "With spin–orbit coupling a gap in r²SCAN+rVV10 is usually too narrow, so it needn't be nearer the real one than the gap without.", "r²SCAN+rVV10 can choose the wrong magnetic order, or give one to a crystal that really has none."], "caution": "Some of these results are doubtful; see the notes after them.", "values": {"curie_temperature_K": null, "mean_field_temperature_K": null, "curie_weiss_temperature_K": -12, "model_keeps_the_order": false, "magnon_bandwidth_meV": null, "mean_spins_with_what_they_induce_μB": {"Eu": 7.0}, "chief_couplings": [{"pair": "Eu–Eu", "distance_Å": 6.24, "neighbours": 4, "J_meV": -0.75}]}, "structure": {"cell": {"a": 6.237, "c": 19.141}, "sites": [["Cs", "4e", 0, 0, 0.3626], ["Eu", "2a", 0, 0, 0], ["I", "4c", 0, 0.5, 0], ["I", "4e", 0, 0, 0.1671]], "relaxed_in": "r²SCAN+rVV10", "starting_structure": "a calculated one, made by putting other elements into a structure from the Materials Project or the Crystallography Open Database and relaxing it with the learned potential PET-OMat"}, "ground_state": {"method": "r²SCAN+rVV10", "program": "dft", "energy_above_hull_meV_per_atom": 47, "magnetic_order": "ferromagnetic", "kind_of_order_is_decided_in_this_method": false}, "notes_on_the_results": {"notes": ["Europium's couplings are weak, so they can be sensitive to the PAW data, to the U, and to the orbitals on which that acts, which here are orthogonalised pseudo-atomic ones.", "In this calculation it is an insulator.", "All of one atom's couplings add up to: Eu −3.00 meV. The model fades them out between 7 and 14 Å, and each sum is of the faded ones, though the chief couplings are given whole.", "Cooled in UppASD, the model ends in a spiral or canted state, 3.0 meV per spin below this order. In that state the Eu–Eu pairs at 6.24 Å that are parallel in this order have a mean cosine of −1.00, and the Eu–Eu pairs at 10.54 Å that are parallel in this order have a mean cosine of 0.00.", "In a classical Monte Carlo (UppASD) the cooled state orders at 4.9 K, against 12 K in mean field. Since that state isn't the collinear order that was calculated, neither of its temperatures is given as a value. Couplings from small turns may not hold so far from the calculated order, so they suggest only that turning some spins would lower it. In one direction its order has next to no stiffness, since its layers or chains are hardly coupled or since couplings cancel, and a lone layer or chain of such spins never quite orders. So the Monte Carlo's figure is only an estimate: the temperature at which the order spreads across the finite sample that was simulated, or across one of its layers. Whether and where the real crystal orders would depend on its anisotropy and on quantum fluctuations, which are left out.", "The response is on a k-mesh of 75 points, with a smearing of 0.05 eV.", "The remaining notes are on the crystal's structure and ground state.", "The magnetic order is undecided, since the lowest states are too close to rank with confidence.", "The gap depends on the order: in r²SCAN+rVV10 and on the same k-points, another state, with opposed spins and no net moment, has a gap that is 0.25 eV wider."]}, "run_times": {"this_property": ["r²SCAN+U single point (7 atoms, 36 k-points, spin-polarised, light settings): 9 s on 4 vCPUs (Intel Xeon).", "r²SCAN+U single point with exchange couplings (7 atoms, 75 k-points, spin-polarised): 6.8 min on 4 vCPUs (Intel Xeon).", "UppASD, classical Heisenberg Monte Carlo temperature scan with the model's ground state (1 spin and 22 couplings per cell, supercells of some thousands of spins): 3.6 min on 2 vCPUs (AMD EPYC).", "Together these used 35 vCPU-minutes."]}}